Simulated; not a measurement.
{"formula": "NiCuZn", "space_group": "Imm2", "property": "Bader charges", "method": {"name": "r²SCAN, with Bader's analysis of the density", "program": "our DFT code", "known_error": "In our tests on over 100 crystals, our DFT code's and VASP's mean charges of an element differed by 0.01 e in the median, and by about 0.3 e at most, in perchlorates, where our DFT code's match a calculation with all the electrons."}, "notes": ["A Bader charge is not an oxidation state: in a salt it's usually smaller, and in an alloy it also counts how the atoms share the space.", "Our own script averages the atoms' charges, and gives any maximum of the density on a bond between two like atoms of a non-metal or metalloid to those atoms.", "Electrons between the atoms, as in an electride, count as an atom's unless the density has a maximum there."], "structure": {"cell": {"a": 2.596, "b": 3.502, "c": 7.642}, "sites": [["Ni", "2a", 0, 0, 0], ["Cu", "2a", 0, 0, 0.3349], ["Zn", "2a", 0, 0, 0.6639]], "relaxed_in": "r²SCAN", "starting_structure": "a calculated one from the Alexandria database"}, "values": {"mean_charges_e": {"Ni": -0.18, "Cu": -0.05, "Zn": 0.24}, "mean_basin_volumes_Å3": {"Ni": 11.9, "Cu": 11.6, "Zn": 11.3}}, "ground_state": {"method": "r²SCAN", "program": "our DFT code", "energy_above_hull_meV_per_atom": 56, "magnetic_order": "none"}, "run_times": {"this_property": ["Our DFT code, r²SCAN single point with Bader charges (3 atoms, 6,000 k-points): 53 s on 4 vCPUs (AMD EPYC)."]}}